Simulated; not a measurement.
{"formula": "Ti3CrC2As2", "space_group": "P3m1", "property": "electric field gradients and quadrupole couplings", "method": {"name": "r²SCAN", "program": "dft", "known_error": "In our tests on 74 crystals, none a known magnet or with a U, 83 quadrupole couplings lay typically 10% from the measured ones, but small ones can be far off, and in four salts with nearly degenerate d orbitals Fe's Mössbauer splittings were mostly 1.6 to 3 times too large."}, "notes": ["The gradients are for atoms at rest. Vzz is the tensor's principal value of largest size. A coupling is the size of eQVzz/h, for the isotope's tabulated quadrupole moment Q (Stone, IAEA, INDC(NDS)-0833, 2021). A site's number counts its element's sites in the structure's order.", "The gradients are those of the magnetic state, whose order, uneven filling of the orbitals or slight distortion can give a site a gradient or an asymmetry that the structure's symmetry forbids. Where it makes a site's atoms differ, the largest is given. An NQR line leaves out the hyperfine field of that order, which would split it.", "The remaining notes are on the crystal's structure and ground state.", "r²SCAN puts the magnetic metals Cr, Fe and Co too low in energy beside many of their compounds, so one that has been made can seem unstable, most of all where that element is among its competing phases.", "A non-collinear magnetic order, of which none was calculated, may be lower.", "r²SCAN can give a metal moments that are too large, or that the real one lacks, and can choose the wrong order."], "caution": "Some of these results are doubtful; see the notes after them.", "values": {"sites": {"Ti1": {"Vzz_1e21_V_per_m2": 0.93, "asymmetry": 0.84, "isotope": "49Ti", "quadrupole_coupling_size_MHz": 5.57, "highest_NQR_line_MHz": 1.1}, "Ti2": {"Vzz_1e21_V_per_m2": 0.1, "asymmetry": 0.31, "isotope": "49Ti", "quadrupole_coupling_size_MHz": 0.627, "highest_NQR_line_MHz": 0.133}, "Ti3": {"Vzz_1e21_V_per_m2": 0.4, "asymmetry": 0.56, "isotope": "49Ti", "quadrupole_coupling_size_MHz": 2.41, "highest_NQR_line_MHz": 0.499}, "Cr": {"Vzz_1e21_V_per_m2": 1.06, "asymmetry": 0.93, "isotope": "53Cr", "quadrupole_coupling_size_MHz": 3.86, "highest_NQR_line_MHz": 2.19}, "C1": {"Vzz_1e21_V_per_m2": 0.17, "asymmetry": 0.16}, "C2": {"Vzz_1e21_V_per_m2": 0.5, "asymmetry": 0.4}, "As1": {"Vzz_1e21_V_per_m2": -9.33, "asymmetry": 0.12, "Vzz_axis": "at 44° to its shortest bond (to Cr)", "isotope": "75As", "quadrupole_coupling_size_MHz": 70.2, "highest_NQR_line_MHz": 35.2}, "As2": {"Vzz_1e21_V_per_m2": -9.18, "asymmetry": 0.03, "Vzz_axis": "along c", "isotope": "75As", "quadrupole_coupling_size_MHz": 69.1, "highest_NQR_line_MHz": 34.5}}}, "structure": {"cell": {"a": 3.203, "c": 11.626}, "sites": [["Ti", "1a", 0, 0, 0], ["Ti", "1a", 0, 0, 0.3146], ["Ti", "1b", "1/3", "2/3", 0.5097], ["Cr", "1b", "1/3", "2/3", 0.8154], ["C", "1c", "2/3", "1/3", 0.4124], ["C", "1c", "2/3", "1/3", 0.9072], ["As", "1a", 0, 0, 0.6709], ["As", "1b", "1/3", "2/3", 0.1571]], "relaxed_in": "r²SCAN", "starting_structure": "a calculated one from the Open Quantum Materials Database"}, "ground_state": {"method": "r²SCAN", "program": "dft", "energy_above_hull_meV_per_atom": 66, "magnetic_order": "antiferromagnetic"}, "notes_on_the_results": {"notes": ["By Löwdin's projections, As1's p orbital along the axis of Vzz holds 1.35 electrons, and the two across it 1.20 each on average; As2's p orbital along the axis of Vzz holds 1.37 electrons, and the two across it 1.22 each on average. These counts move charge from anions to cations, so they compare only between sites with like neighbours, and to about 0.03 electron. In our tests an imbalance of under 0.2 electron followed the gradient poorly.", "At Ti1, Ti2, Ti3, Cr, C1 and C2, a coarser mesh of k-points may change the gradient by up to a quarter, or by 0.04 × 10²¹ V/m² where it is small.", "Where the asymmetry is near 1, Vzz's sign and axis say little.", "The remaining notes are on the crystal's structure and ground state.", "In its magnetic order, a distortion shifts atoms by up to 0.06 Å, which is averaged out in the structure that is given."]}, "run_times": {"this_property": ["r²SCAN single point with electric field gradients, 2 runs (32 atoms, spin-polarised): 2.0 min (140 k-points) and 2.8 min (252 k-points) on 16 vCPUs (AMD EPYC).", "r²SCAN single point (32 atoms, 288 k-points, spin-polarised): 5.1 min on 16 vCPUs (AMD EPYC).", "Together these used 2.6 vCPU-hours."]}}